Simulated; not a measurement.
{"formula": "LaSeF", "space_group": "P-6m2", "property": "dielectric response", "method": {"name": "r²SCAN perturbation theory, at 0 K", "program": "dft", "known_error": "In our tests against measurements, in r²SCAN, electronic permittivities of main-group and closed-shell compounds were typically 4% too high (65 crystals), and static ones under 20 were 4% off (85, mostly measured at room temperature)."}, "notes": ["The indices and the reflectance, at normal incidence, hold well below the gap and above the vibrations, and the polarisability is by Clausius and Mossotti's relation. A single permittivity is a mean over directions, and the single index and the reflectance follow from the mean electronic permittivity. The principal indices are listed lowest first, and the birefringence is their spread.", "Tensors have x along a and y in the plane of a and b, and a Born tensor is that of the atom at its site's listed position, with a row for each direction of the field.", "The listed frequencies are harmonic, at Γ and transverse, with each degenerate set given once. Stability away from Γ wasn't calculated.", "The static permittivity is for a cell that keeps its shape, so it leaves out any part from a piezoelectric strain.", "The remaining notes are on the crystal's structure and ground state.", "The gap in r²SCAN is typically 20 to 30% too narrow, by our tests."], "caution": "Some of these results are doubtful; see the notes after them.", "structure": {"cell": {"a": 4.199, "c": 4.206}, "sites": [["La", "1a", 0, 0, 0], ["Se", "1d", "1/3", "2/3", 0.5], ["F", "1e", "2/3", "1/3", 0]], "relaxed_in": "r²SCAN", "starting_structure": "a calculated one from the Alexandria database"}, "values": {"static_permittivity": 17.3, "electronic_permittivity": 5.81, "ionic_permittivity": 11.4, "refractive_index": 2.41, "principal_refractive_indices": [2.377, 2.377, 2.475], "birefringence": 0.098, "reflectance_below_the_gap": 0.171, "electronic_polarisability_Å3_per_formula_unit": 9.44, "static_permittivity_tensor": [[15.3, 0, 0], [0, 15.3, 0], [0, 0, 21.2]], "electronic_permittivity_tensor": [[5.65, 0, 0], [0, 5.65, 0], [0, 0, 6.12]], "born_charges_e": [{"site": "La", "mean": 4.25, "tensor": [[4.33, 0, 0], [0, 4.33, 0], [0, 0, 4.09]]}, {"site": "Se", "mean": -2.4, "tensor": [[-2.15, 0, 0], [0, -2.15, 0], [0, 0, -2.9]]}, {"site": "F", "mean": -1.85, "tensor": [[-2.18, 0, 0], [0, -2.18, 0], [0, 0, -1.19]]}], "infrared_active_frequencies_cm-1": [122, 129, 217, 304], "permittivity_that_each_adds": [4.96, 4.82, 0.07, 1.59], "other_optical_frequencies_cm-1": [], "highest_polar_longitudinal_frequency_cm-1": 373}, "ground_state": {"method": "r²SCAN", "program": "dft", "energy_above_hull_meV_per_atom": 16, "magnetic_order": "none"}, "notes_on_the_results": {"notes": ["The k-mesh may be coarse for the vibrations. It wasn't refined further, since a small error in their forces would change the static permittivity by under 4%.", "Of the 11.4 that the ions add to the mean permittivity, 4.96 comes from the vibration at 122 cm⁻¹ (kinetic energy 49% Se and 41% La), 4.82 from that at 129 cm⁻¹ (65% Se and 35% La) and 1.59 from that at 304 cm⁻¹ (92% F). The polar vibrations' mean frequency, weighted by what each adds and taken over inverse squares, is 134 cm⁻¹.", "The lowest optical vibration's kinetic energy is 49% Se and 41% La, and the highest one's 92% F.", "The remaining notes are on the crystal's structure and ground state.", "The crystal lies 16 meV per atom above another structure of this formula, one from the Materials Project in space group P6_3/mmc."]}, "run_times": {"this_property": ["r²SCAN DFPT Γ-point phonons, permittivity and Born charges with their ground state (3 atoms, 7×7×7 k-mesh, further k-points of its own for the field's response): 30 s on 4 vCPUs (Intel Xeon)."]}}